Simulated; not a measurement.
{"formula": "Sr4Mn3O10", "space_group": "Cmce", "property": "Bader charges", "method": {"name": "r²SCAN+U (U = 1.7 eV on Mn), with Bader's analysis of the density", "program": "our DFT code", "known_error": "In our tests on over 100 crystals, our DFT code's and VASP's mean charges of an element differed by 0.01 e in the median, and by about 0.3 e at most, in perchlorates, where our DFT code's match a calculation with all the electrons."}, "notes": ["Sites are numbered by element in the order of the structure's list, and are given only where an element's atoms differ by 0.05 e or more.", "A Bader charge is not an oxidation state: in a salt it's usually smaller, and in an alloy it also counts how the atoms share the space.", "Our own script averages the atoms' charges, and gives any maximum of the density on a bond between two like atoms of a non-metal or metalloid to those atoms.", "The remaining notes are on the crystal's structure and ground state.", "In our tests on oxides, the gap in r²SCAN with a U missed measured ones by 0.5 eV on average, and was about as often too wide as too narrow.", "r²SCAN+U can choose the wrong magnetic order, or give one to a crystal that really has none."], "caution": "The crystal's structure or ground state is in some doubt; see the notes after the results.", "structure": {"cell": {"a": 5.477, "b": 12.416, "c": 12.588}, "sites": [["Sr", "8f", 0, 0.0319, 0.358], ["Sr", "8f", 0, 0.2389, 0.1144], ["Mn", "4a", 0, 0, 0], ["Mn", "8f", 0, 0.1297, 0.8477], ["O", "8e", 0.25, 0.3825, 0.25], ["O", "8f", 0, 0.0364, 0.1461], ["O", "8f", 0, 0.2258, 0.3457], ["O", "16g", 0.2285, 0.1087, 0.9634]], "relaxed_in": "r²SCAN+U (U = 1.7 eV on Mn)", "starting_structure": "a measured one from the Crystallography Open Database"}, "values": {"mean_charges_e": {"Sr": 1.64, "Mn": 1.95, "O": -1.24}, "charges_of_unlike_sites_e": {"O1": -1.23, "O2": -1.27, "O3": -1.25, "O4": -1.22}, "mean_basin_volumes_Å3": {"Sr": 16.1, "Mn": 6.5, "O": 13.0}}, "ground_state": {"method": "r²SCAN+U", "program": "our DFT code", "energy_above_hull_meV_per_atom": 4, "magnetic_order": "antiferromagnetic"}, "notes_on_the_results": {"notes": ["The remaining notes are on the crystal's structure and ground state.", "In rougher runs, whose k-points may differ, another magnetic order has nearly the lowest one's energy, and a gap in r²SCAN+U that is about 0.5 eV narrower."]}, "run_times": {"this_property": ["Our DFT code, r²SCAN+U single point with Bader charges (34 atoms, 120 k-points, spin-polarised): 43 s on 16 vCPUs (AMD EPYC)."]}}